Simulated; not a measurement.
{"material": "amorphous SiO₂/largely crystalline HfO₂ with an oxide layer of Lu, at 3.6×10¹⁴ cations/cm²", "family": "thinner and thicker dipole layers between amorphous silica and largely crystalline hafnia", "design": {"dopant": "Lu", "codopant": null, "share": 50, "cations": 4}, "added_cations_1e14_per_cm2": {"Lu": 3.63}, "method": "Learned potentials made this structure. NEP89 quenched the two films, and PET-MAD relaxed them, and then, with every mass set to 25 u, melted the middle of the stack at 5000 K, held it at 3200 K for 4.5 ps, cooled it to 1400 K in 9 ps and then to 100 K, and relaxed it. r²SCAN at 500 eV (PAW, Γ point, dipole correction) then relaxed it for up to 12 steps, towards 0.12 eV/Å. Atoms tagged 0 stayed where the potentials put them, and those tagged 2 moved as one body. The undoped stacks' and crystalline oxides' values were calculated beforehand in the DFT code, with the same PAW files. A threshold shift is the vacuum step of a blank, which is the same stack with a layer of HfO₂, less this stack's. The blank's layer has as many cations as this one. What HSE06 adds to the blank is taken from a blank with eight. No cell was tested for whether bonds still join the silica to the hafnia.", "check_against_measurements": "At this dose the method failed its check. With La, Al and Y, mean shifts from the blank were 0.165 V off, where predicting no shift gives 0.166, though the three came out in the measured order. From the stack with no layer, which wasn't the check's zero, they were 0.05 V off. The measured values were interpolated or scaled from other doses, and the other elements and quantities are unchecked at this one. No measured shift was compared for Lu.", "limits": "There is no silicon channel, gate metal or fixed charge, and the layer was put at the interface by hand. The potentials have no explicit long-range electrostatics. PET-MAD's energies favour large dipoles more than r²SCAN's do, so it probably exaggerates differences between layers. The slab's free faces can set its gap. The melt's height is fixed by an assumed volume for each oxide, which the added thickness mostly repeats.", "note": "This is one small glass. Its step scatters from glass to glass by 0.6 to 1.2 V, depending on the layer, so only the mean of many is a prediction. A state's shares are as the DFT code divides it among the atoms, and another division would give other shares.", "zero_of_the_shifts": "The blank only adds HfO₂ to HfO₂, which should shift nothing, yet its vacuum step lies 0.21 ± 0.05 V from that of the stack with no layer, for an unknown cause. So the zero of these shifts is unsure by about that much, and those from the blank were mostly more negative than the measured ones. This layer's mean shift is negative from the blank and positive from the stack with no layer, so the calculation doesn't show which way it moves a threshold.", "threshold_shift_of_all_cells_V": {"mean": -0.047, "standard_error": 0.087, "cells": 128, "mean_from_the_stack_with_no_layer": 0.166}, "r2SCAN": {"vacuum_step_hafnia_less_silica_eV": -1.821, "slab_gap_eV": 3.51, "highest_filled_state_shares": {"O": 0.92, "Si": 0.01, "Hf": 0.02, "Lu": 0.06}, "lowest_empty_state_shares": {"O": 0.41, "Si": 0.01, "Hf": 0.57, "Lu": 0.01}, "threshold_shift_V": 0.592, "largest_force_left_eV_per_angstrom": 0.103, "dopants": {"Lu": {"effective_coordination_number": 5.07, "oxygen_bond_angstrom": 2.209, "share_of_its_oxygens_on_Si": 0.5, "share_of_its_oxygens_on_Hf": 0.56}}, "Si_O_Si_bridges": 40, "oxygens_on_one_Si": 16, "O_O_bonds": 0}, "structure_from_the_learned_potentials": {"cell_angstrom": [10.5, 10.5, 28.0], "elements": "O Si Si O O O Si O O O O Si O Si Si O Si Si O O O Si Si O O O O O O O O O Si O O O Si Si O O O Si O O O O Si O Si O Si O O O O Si O O Si Si O O Si Si O O Si O Si O O O Hf O O Hf O O Hf O O O Hf Hf Hf O O Hf O O Hf O O Hf O O O Hf O O O O O O Hf Hf O O O O O O O O O O O Hf Hf O O O O O O Hf Hf O O Hf O O Hf Hf Hf O O O O Hf O Hf Hf Hf Lu Lu O Lu O O Lu O O O", "tags": "1101111001111010111110111011011110010100000000110000011001111100100100001221221122211221221112221111111221112112122212211121221222112222211112211111111111", "positions_angstrom": [[2.532, 0.273, 9.168], [1.582, 9.533, 9.479], [0.545, 3.571, 9.069], [1.179, 10.318, 15.729], [10.361, 4.476, 10.284], [7.438, 2.502, 12.27], [5.719, 7.277, 13.901], [4.433, 6.752, 5.483], [5.133, 9.379, 5.978], [0.348, 10.157, 10.368], [4.901, 5.502, 9.722], [9.785, 5.873, 10.932], [7.249, 1.55, 14.77], [8.955, 9.348, 7.119], [6.398, 1.88, 13.349], [5.259, 4.156, 5.538], [1.977, 7.06, 10.993], [3.933, 2.426, 17.758], [2.272, 8.686, 10.736], [4.214, 1.921, 9.924], [9.247, 6.063, 12.436], [8.358, 6.497, 8.373], [4.978, 9.697, 12.306], [7.197, 3.934, 10.058], [1.605, 2.613, 9.7], [4.256, 7.725, 7.92], [8.641, 6.504, 9.952], [0.397, 7.035, 10.727], [6.817, 6.023, 8.296], [7.276, 6.867, 14.006], [8.77, 7.921, 16.18], [7.126, 4.143, 15.462], [5.273, 0.698, 9.669], [9.848, 2.943, 8.095], [9.446, 10.3, 8.333], [3.591, 9.494, 13.042], [4.066, 5.213, 5.916], [2.666, 1.547, 10.221], [5.896, 3.523, 7.949], [5.955, 1.586, 6.023], [10.474, 4.151, 5.806], [6.244, 3.152, 6.403], [1.408, 8.662, 8.156], [2.59, 8.597, 5.915], [10.284, 9.016, 6.194], [8.441, 7.936, 7.693], [7.631, 2.45, 10.651], [9.075, 1.683, 10.347], [6.064, 0.06, 6.637], [7.864, 3.404, 6.216], [1.165, 8.214, 6.623], [2.559, 4.74, 5.469], [1.379, 4.453, 7.972], [8.336, 9.585, 10.778], [2.324, 1.244, 11.739], [1.242, 4.994, 6.42], [0.971, 6.608, 6.452], [2.599, 6.42, 9.653], [7.509, 0.031, 15.404], [9.282, 0.075, 9.961], [5.858, 0.43, 12.909], [6.682, 1.342, 10.013], [9.262, 3.897, 6.881], [3.867, 6.323, 8.709], [4.939, 9.965, 10.685], [5.434, 0.229, 8.137], [4.122, 8.143, 6.322], [7.964, 9.513, 14.279], [6.134, 4.733, 9.01], [9.126, 5.378, 7.522], [7.634, 10.082, 6.48], [3.843, 5.244, 7.516], [5.056, 4.334, 15.062], [5.794, 7.76, 20.714], [5.793, 10.483, 20.521], [10.097, 9.122, 15.176], [9.294, 7.759, 20.713], [7.546, 5.273, 22.476], [9.244, 7.628, 18.022], [3.552, 3.878, 18.353], [9.296, 10.483, 20.521], [0.543, 2.832, 22.526], [9.294, 3.98, 22.103], [9.336, 4.432, 18.451], [1.304, 3.236, 16.011], [4.043, 5.274, 22.476], [9.292, 2.509, 20.713], [2.264, 5.488, 18.366], [4.043, 8.082, 22.528], [7.543, 2.832, 22.531], [9.234, 0.421, 18.319], [7.984, 9.245, 18.557], [5.013, 8.145, 15.078], [9.295, 9.229, 22.104], [0.544, 8.082, 22.527], [0.544, 0.024, 22.478], [6.318, 10.474, 16.502], [5.944, 5.784, 18.43], [5.806, 7.978, 17.959], [0.29, 7.245, 14.815], [7.737, 6.529, 18.954], [7.379, 1.215, 18.761], [5.23, 2.899, 13.708], [0.543, 5.274, 22.476], [2.294, 3.979, 22.102], [4.188, 7.688, 16.786], [5.2, 5.734, 16.617], [7.215, 4.097, 18.281], [7.544, 0.022, 22.478], [3.484, 9.364, 17.623], [4.798, 5.914, 13.857], [9.295, 5.233, 20.518], [2.607, 1.799, 16.949], [2.294, 10.482, 20.521], [5.794, 5.234, 20.52], [5.794, 2.509, 20.715], [0.887, 4.078, 17.717], [5.794, 3.98, 22.103], [7.543, 6.645, 21.002], [9.213, 5.646, 17.02], [0.32, 4.416, 14.796], [0.424, 6.423, 18.883], [2.294, 2.508, 20.713], [4.35, 1.25, 18.79], [4.044, 2.833, 22.529], [4.043, 1.393, 21.004], [6.062, 9.941, 18.42], [7.544, 8.081, 22.53], [2.293, 5.233, 20.519], [2.294, 9.229, 22.103], [5.15, 2.741, 16.693], [3.995, 6.496, 18.889], [0.543, 6.644, 21.002], [5.795, 9.23, 22.104], [0.542, 1.394, 21.003], [2.293, 7.76, 20.711], [4.044, 0.023, 22.479], [0.562, 1.134, 18.818], [2.916, 4.103, 15.333], [1.816, 10.423, 17.62], [2.49, 6.548, 16.615], [7.543, 1.394, 21.004], [4.043, 6.645, 21.002], [7.228, 2.712, 16.801], [1.91, 5.984, 14.431], [8.341, 8.34, 12.464], [8.898, 0.243, 16.269], [8.989, 5.881, 14.864], [9.207, 2.65, 17.4], [10.261, 9.32, 13.202], [1.679, 9.978, 12.499], [5.867, 8.299, 12.557], [0.083, 9.23, 17.887], [2.338, 6.556, 12.441]]}, "structure_after_r2SCAN": {"cell_angstrom": [10.5, 10.5, 28.0], "elements": "O Si Si O O O Si O O O O Si O Si Si O Si Si O O O Si Si O O O O O O O O O Si O O O Si Si O O O Si O O O O Si O Si O Si O O O O Si O O Si Si O O Si Si O O Si O Si O O O Hf O O Hf O O Hf O O O Hf Hf Hf O O Hf O O Hf O O Hf O O O Hf O O O O O O Hf Hf O O O O O O O O O O O Hf Hf O O O O O O Hf Hf O O Hf O O Hf Hf Hf O O O O Hf O Hf Hf Hf Lu Lu O Lu O O Lu O O O", "tags": "1101111001111010111110111011011110010100000000110000011001111100100100001221221122211221221112221111111221112112122212211121221222112222211112211111111111", "positions_angstrom": [[2.588, 0.295, 9.134], [1.625, 9.567, 9.468], [0.545, 3.571, 9.069], [1.532, 10.342, 15.143], [10.396, 4.464, 10.268], [7.65, 2.522, 12.168], [5.97, 7.209, 13.682], [4.433, 6.752, 5.483], [5.133, 9.379, 5.978], [0.403, 10.218, 10.323], [4.901, 5.5, 9.724], [9.883, 5.862, 10.88], [7.597, 1.507, 14.576], [8.955, 9.348, 7.119], [6.661, 1.815, 13.217], [5.259, 4.156, 5.538], [2.021, 7.14, 10.955], [4.414, 2.318, 17.487], [2.331, 8.746, 10.735], [4.256, 1.96, 9.905], [9.469, 5.946, 12.414], [8.358, 6.497, 8.373], [5.221, 9.655, 12.205], [7.255, 3.977, 10.016], [1.611, 2.613, 9.706], [4.256, 7.725, 7.92], [8.685, 6.512, 9.965], [0.434, 7.078, 10.689], [6.817, 6.023, 8.296], [7.513, 6.796, 13.792], [8.997, 7.815, 15.961], [7.561, 4.135, 15.181], [5.324, 0.753, 9.641], [9.848, 2.943, 8.095], [9.446, 10.3, 8.333], [3.877, 9.471, 13.016], [4.066, 5.213, 5.916], [2.708, 1.562, 10.189], [5.896, 3.523, 7.949], [5.955, 1.586, 6.023], [10.474, 4.151, 5.806], [6.244, 3.152, 6.403], [1.408, 8.662, 8.156], [2.59, 8.597, 5.915], [10.284, 9.016, 6.194], [8.441, 7.936, 7.693], [7.732, 2.491, 10.55], [9.163, 1.732, 10.25], [6.064, 0.06, 6.637], [7.864, 3.404, 6.216], [1.165, 8.214, 6.623], [2.559, 4.74, 5.469], [1.379, 4.453, 7.972], [8.388, 9.664, 10.751], [2.437, 1.254, 11.725], [1.242, 4.994, 6.42], [0.971, 6.608, 6.452], [2.588, 6.441, 9.624], [7.841, -0.022, 15.184], [9.358, 0.119, 9.931], [6.152, 0.35, 12.813], [6.739, 1.404, 9.952], [9.262, 3.897, 6.881], [3.867, 6.323, 8.709], [5.044, 9.996, 10.628], [5.434, 0.229, 8.137], [4.122, 8.143, 6.322], [8.28, 9.452, 14.07], [6.134, 4.733, 9.01], [9.126, 5.378, 7.522], [7.634, 10.082, 6.48], [3.843, 5.244, 7.516], [5.34, 4.285, 14.88], [6.336, 7.699, 20.456], [6.335, 10.422, 20.263], [10.357, 9.002, 14.958], [9.836, 7.698, 20.455], [8.088, 5.212, 22.217], [9.739, 7.526, 17.718], [4.035, 3.756, 18.116], [9.838, 10.422, 20.263], [1.085, 2.772, 22.267], [9.836, 3.92, 21.844], [9.855, 4.365, 18.206], [1.602, 3.104, 15.809], [4.585, 5.213, 22.218], [9.834, 2.448, 20.455], [2.773, 5.369, 18.12], [4.585, 8.021, 22.27], [8.085, 2.771, 22.273], [9.719, 0.345, 18.037], [8.513, 9.178, 18.327], [5.356, 8.105, 14.879], [9.837, 9.169, 21.846], [1.086, 8.021, 22.269], [1.086, -0.037, 22.22], [6.682, 10.398, 16.296], [6.468, 5.731, 18.181], [6.249, 7.956, 17.76], [0.651, 7.172, 14.806], [8.25, 6.485, 18.7], [7.923, 1.176, 18.522], [5.483, 2.813, 13.586], [1.085, 5.213, 22.218], [2.836, 3.919, 21.844], [4.63, 7.618, 16.603], [5.7, 5.682, 16.384], [7.738, 4.054, 18.011], [8.086, -0.038, 22.22], [3.776, 9.271, 17.28], [5.021, 5.861, 13.67], [9.837, 5.172, 20.26], [3.092, 1.718, 16.646], [2.836, 10.421, 20.263], [6.336, 5.173, 20.261], [6.336, 2.448, 20.457], [1.362, 3.975, 17.546], [6.336, 3.919, 21.844], [8.085, 6.584, 20.744], [9.728, 5.58, 16.787], [0.666, 4.33, 14.637], [0.951, 6.374, 18.627], [2.836, 2.447, 20.455], [4.879, 1.162, 18.523], [4.586, 2.772, 22.27], [4.585, 1.332, 20.746], [6.607, 9.875, 18.213], [8.086, 8.02, 22.271], [2.835, 5.172, 20.261], [2.836, 9.168, 21.845], [5.639, 2.684, 16.451], [4.508, 6.404, 18.637], [1.085, 6.583, 20.743], [6.337, 9.169, 21.846], [1.084, 1.333, 20.744], [2.835, 7.699, 20.453], [4.586, -0.037, 22.221], [1.081, 0.986, 18.465], [3.261, 4.008, 15.193], [2.214, 10.365, 17.08], [2.969, 6.449, 16.404], [8.085, 1.333, 20.746], [4.585, 6.584, 20.743], [7.724, 2.715, 16.5], [2.224, 5.9, 14.317], [8.584, 8.257, 12.257], [9.247, 0.208, 16.02], [9.227, 5.764, 14.648], [9.734, 2.621, 17.046], [10.525, 9.053, 12.992], [1.946, 10.037, 12.693], [6.075, 8.227, 12.347], [0.508, 9.16, 17.332], [2.466, 6.618, 12.366]]}, "run_times": ["melt and quench of 2 cells with the learned potential PET-MAD, 64 runs (154 atoms): 1,735 to 4,875 s each on 4 vCPUs (AMD EPYC, Intel Xeon).", "r²SCAN relaxation, 128 runs (154 atoms): 93 to 988 s each on 16 vCPUs (AMD EPYC, Intel Xeon).", "HSE06 single point, 4 runs (154 atoms): 385 to 633 s each on 16 vCPUs (AMD EPYC, Intel Xeon)."]}